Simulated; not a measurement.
{"formula": "K2Se2", "space_group": "P-62m", "property": "dielectric response", "method": {"name": "r²SCAN perturbation theory for the field, and r²SCAN+rVV10 finite displacements for the vibrations, at 0 K", "program": "dft", "known_error": "In our tests against measurements, in r²SCAN, electronic permittivities of main-group and closed-shell compounds were typically 4% too high (65 crystals), and static ones under 20 were 4% off (85, mostly measured at room temperature)."}, "notes": ["In our tests on crystals that have gaps under 1.5 eV and no Pb or Bi, the electronic permittivity was up to 40% off.", "The indices and the reflectance, at normal incidence, hold well below the gap and above the vibrations, and the polarisability is by Clausius and Mossotti's relation. A single permittivity is a mean over directions, and the single index and the reflectance follow from the mean electronic permittivity. The principal indices are listed lowest first, and the birefringence is their spread.", "Tensors have x along a and y in the plane of a and b, and a Born tensor is that of the atom at its site's listed position, with a row for each direction of the field. An element's sites are numbered in the structure's order.", "The listed frequencies are harmonic, at Γ and transverse, with each degenerate set given once. Stability away from Γ wasn't calculated.", "The static permittivity is for a cell that keeps its shape, so it leaves out any part from a piezoelectric strain."], "caution": "The crystal's structure or ground state is in some doubt; see the notes after the results.", "structure": {"cell": {"a": 8.842, "c": 5.995}, "sites": [["K", "3f", 0.3146, 0, 0], ["K", "3g", 0.6489, 0, 0.5], ["Se", "2e", 0, 0, 0.2994], ["Se", "4h", "1/3", "2/3", 0.2019]], "relaxed_in": "r²SCAN+rVV10", "starting_structure": "a calculated one from the Materials Project"}, "values": {"static_permittivity": 5.45, "electronic_permittivity": 3.41, "ionic_permittivity": 2.04, "refractive_index": 1.85, "principal_refractive_indices": [1.712, 1.712, 2.093], "birefringence": 0.381, "reflectance_below_the_gap": 0.089, "electronic_polarisability_Å3_per_formula_unit": 14.4, "static_permittivity_tensor": [[4.64, 0, 0], [0, 4.64, 0], [0, 0, 7.08]], "electronic_permittivity_tensor": [[2.93, 0, 0], [0, 2.93, 0], [0, 0, 4.38]], "born_charges_e": [{"site": "K1", "mean": 1.02, "tensor": [[1.08, 0, 0], [0, 1.08, 0], [0, 0, 0.89]]}, {"site": "K2", "mean": 1.09, "tensor": [[1.09, 0, 0], [0, 1.08, 0], [0, 0, 1.11]]}, {"site": "Se1", "mean": -1.05, "tensor": [[-1.08, 0, 0], [0, -1.08, 0], [0, 0, -0.99]]}, {"site": "Se2", "mean": -1.06, "tensor": [[-1.08, 0, 0], [0, -1.08, 0], [0, 0, -1.0]]}], "infrared_active_frequencies_cm-1": [58, 73, 80, 102, 117, 126, 129, 143, 149], "permittivity_that_each_adds": [0.0, 0.0, 0.0, 0.89, 0.24, 0.0, 0.09, 0.57, 0.24], "other_optical_frequencies_cm-1": [53, 57, 63, 71, 107, 109, 111, 118, 150, 150, 256, 256, 267], "highest_polar_longitudinal_frequency_cm-1": 177}, "ground_state": {"method": "r²SCAN+rVV10", "program": "dft", "energy_above_hull_meV_per_atom": 0, "magnetic_order": "none"}, "notes_on_the_results": {"notes": ["Of the 2.04 that the ions add to the mean permittivity, 0.89 comes from the vibration at 102 cm⁻¹ (kinetic energy 67% K and 33% Se), 0.57 from that at 143 cm⁻¹ (75% K and 25% Se) and 0.24 from that at 149 cm⁻¹ (80% K and 20% Se). The polar vibrations' mean frequency, weighted by what each adds and taken over inverse squares, is 117 cm⁻¹.", "The lowest optical vibration's kinetic energy is 77% Se and 23% K, and the highest one's 99% Se.", "The remaining notes are on the crystal's structure and ground state.", "At its size, the gap in r²SCAN+rVV10 is typically 20 to 40% too narrow, by our tests, and can be under half the real one."]}, "run_times": {"this_property": ["r²SCAN+rVV10 finite-difference Γ-point phonons with their ground state (12 atoms, 45 k-points): 56 s on 16 vCPUs (AMD EPYC).", "r²SCAN DFPT permittivity and Born charges with their ground state (12 atoms, 45 k-points, 96-point k-mesh for the density and further k-points of its own for the field's response): 75 s on 16 vCPUs (AMD EPYC).", "Together these used 35 vCPU-minutes."]}}